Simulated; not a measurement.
{"formula": "Al4C3", "space_group": "R-3m", "property": "Seebeck coefficient against doping and temperature", "of": {"carriers": "holes"}, "method": {"name": "Boltzmann equation at a constant relaxation time, on HSE06's bands with spin–orbit coupling, as our own script fitted them to its levels and r²SCAN's", "program": "The DFT code and BoltzTraP2 26.3.1", "known_error": "In our only tests with gaps over 1 eV in r²SCAN, on three oxides and TiCoSb, whose gaps reach 2.2 eV, it fell short of all 14 measured coefficients, typically by a third. Our checks add no k-points between the lines that a note describes, so a value can occasionally be off by several times what they show, above all where many bands cross near an edge, as in a supercell."}, "notes": ["Each mass is that of one parabolic band with as many holes and the same conductivity or Seebeck coefficient.", "The values without an axis are for grains of all orientations side by side.", "While one sign of carrier conducts, the coefficient depends on how the relaxation time changes with energy, and not on its length. The second set of values has scattering in proportion to the density of states, which in doped crystals missed measurements by more, nearly always falling short, and sometimes had the wrong sign.", "Doping only moves the Fermi level in the static crystal's bands, which is crude at 10²¹ per cm³. Phonon drag and polarons are left out, and whether the crystal can be so doped or so heated isn't calculated.", "The remaining notes are on the crystal's structure and ground state.", "The gap in r²SCAN is typically 20 to 30% too narrow, by our tests."], "caution": "Some of these results are doubtful; see the notes after them.", "values": {"net_doping_per_cm3": [1e+18, 1e+19, 1e+20, 1e+21], "seebeck_coefficient_microvolt_per_K": {"300 K": [662, 463, 267, 89], "600 K": [731, 532, 334, 140], "900 K": [768, 570, 372, 176]}, "seebeck_coefficient_with_scattering_by_density_of_states_microvolt_per_K": {"300 K": [629, 431, 240, 90], "600 K": [718, 519, 323, 135], "900 K": [754, 556, 358, 161]}, "seebeck_coefficient_by_axis_microvolt_per_K": {"a": {"300 K": [668, 469, 273, 92], "600 K": [734, 536, 338, 141], "900 K": [769, 570, 372, 174]}, "c": {"300 K": [614, 415, 218, 45], "600 K": [686, 488, 291, 121], "900 K": [764, 566, 371, 208]}}, "conductivity_over_relaxation_time_1e18_per_ohm_m_s": {"300 K": [0.016, 0.16, 1.6, 17], "600 K": [0.017, 0.17, 1.7, 17], "900 K": [0.017, 0.17, 1.7, 17]}, "conductivity_over_relaxation_time_by_axis_1e18_per_ohm_m_s": {"a": {"300 K": [0.021, 0.21, 2.2, 24], "600 K": [0.023, 0.23, 2.3, 24], "900 K": [0.024, 0.24, 2.4, 24]}, "c": {"300 K": [0.0052, 0.052, 0.49, 2.8], "600 K": [0.0036, 0.036, 0.35, 2.7], "900 K": [0.0032, 0.032, 0.32, 3.0]}}, "fermi_level_below_the_valence_band_top_eV": {"300 K": [-0.13, -0.07, -0.01, 0.1], "600 K": [-0.31, -0.19, -0.07, 0.09], "900 K": [-0.51, -0.33, -0.15, 0.07]}, "conductivity_mass_in_electron_masses": {"300 K": [1.8, 1.8, 1.7, 1.7], "600 K": [1.7, 1.7, 1.7, 1.6], "900 K": [1.7, 1.7, 1.7, 1.6]}, "seebeck_mass_in_electron_masses": {"300 K": [3.7, 3.7, 3.6, 3.1], "600 K": [3.1, 3.1, 3.1, 2.8], "900 K": [2.8, 2.8, 2.8, 2.6]}, "highest_power_factor_over_relaxation_time_1e10_W_per_m_K2_s": {"300 K": 16, "600 K": 34, "900 K": 53}, "doping_at_that_power_factor_per_cm3": {"300 K": 4e+20, "600 K": 8e+20, "900 K": 1e+21}, "seebeck_coefficient_at_that_power_factor_microvolt_per_K": {"300 K": 147, "600 K": 162, "900 K": 176}, "gap_of_these_bands_eV": 2.15}, "structure": {"cell": {"a": 3.337, "c": 24.948}, "sites": [["Al", "6c", 0, 0, 0.1301], ["Al", "6c", 0, 0, 0.2935], ["C", "3a", 0, 0, 0], ["C", "6c", 0, 0, 0.2168]], "relaxed_in": "r²SCAN", "starting_structure": "a measured one from the Crystallography Open Database"}, "ground_state": {"method": "r²SCAN", "program": "dft", "energy_above_hull_meV_per_atom": 0, "magnetic_order": "none"}, "notes_on_the_results": {"notes": ["The bands are r²SCAN's, corrected by a fit to HSE06's own levels at 62 k-points. Near the edges the fit misses a point that is left out of it by about 1 meV, on average.", "The bands have a gap of 2.15 eV, against a gap of 1.70 eV in r²SCAN with spin–orbit coupling.", "Within 0.3 eV of their top, the valence bands have maxima at Γ (one valley, shared by 2 bands).", "The sums count the calculated bands' states within 1.2 eV of the band edges, with BoltzTraP2's limit on the Fermi function's argument (fd._FD_XMAX) set to 60. For the second set, our script finds the mean squared velocity at each energy in bins of 0.005 meV, on up to eight randomly shifted k-meshes.", "BoltzTraP2 interpolated the bands from 1,320 k-points that symmetry leaves distinct, and misses further points near the edges by about 1 meV. The crystal's lattice planes lie up to 8.3 Å apart, so each k-point near a band edge was put on a line of 16 across the zone, at right angles to those planes. As a check, the sums were repeated with lines of half as many, and with a Fourier series that is smoother from one line to the next, each time with other random shifts. That changes the given tables of Seebeck coefficients and conductivities by 2% or less, with a coefficient's size taken as at least 86 μV/K and at most 500.", "The highest power factor is sought among the dopings of 10¹⁷ to 10²¹ per cm³ that give the coefficient the carriers' own sign, and leave the Fermi level within 0.5 eV of the gap. At 900 K it is still rising at one of those limits."]}, "run_times": {"this_property": ["r²SCAN+SOC single point with band energies, 7 runs (7 atoms, 121 k-points): from 6 s (bands at 66 k-points) to 91 s (bands at 227 k-points) on 16 vCPUs, summing to 5.9 min.", "r²SCAN+SOC single point with band energies (7 atoms, 121 k-points, bands at 14 k-points): 12 s on 4 vCPUs (Intel Xeon).", "Gaussian-process model of a hybrid's correction to the bands, 3 runs: 1 to 2 s each on 4 vCPUs (AMD EPYC), summing to 4 s.", "HSE06+SOC single point with band energies, 2 runs (7 atoms, 100 k-points, light settings): 2.9 min (bands at 20 k-points) and 7.1 min (bands at 28 k-points) on 16 vCPUs.", "BoltzTraP2, band interpolation and Boltzmann transport, 3 runs (7 atoms, 6 bands): from 22 s (680 irreducible k-points) to 26 s (1,320 irreducible k-points) on 4 vCPUs (Intel Xeon), summing to 71 s.", "BoltzTraP2, band interpolation and search for valleys (7 atoms, 6 bands, 420 irreducible k-points): 6 s on 4 vCPUs (Intel Xeon).", "Together these used 4.3 vCPU-hours."]}}